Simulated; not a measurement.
{"formula": "La2Rh5ZnB2", "space_group": "P4/mbm", "property": "plasma frequency and Fermi velocity", "method": {"name": "r²SCAN", "program": "The DFT code and BoltzTraP2 26.3.1", "known_error": "In our tests on 28 metals, its plasma frequencies missed the measured ones by 13% in the median and were mostly too high, most of all in the magnets Fe and FeSn, at 1.7 and 2.6 times the measured."}, "notes": ["BoltzTraP2 interpolated the bands from 1215 irreducible k-points. The sums over the Fermi surface are at 300 K, without spin–orbit coupling. The plasma frequency is Drude's, unscreened. All electrons are taken to have one mean free path λ, which isn't calculated. Correlations that make electrons heavier are left out."], "values": {"plasma_frequency_eV": 3.6, "rms_fermi_velocity_1e5_m_per_s": 4.83, "resistivity_times_mean_free_path_1e-16_ohm_m2": 19.4, "lowest_plasma_frequency_eV": 3.17, "highest_plasma_frequency_eV": 4.34, "resistivity_times_mean_free_path_along_best_axis_1e-16_ohm_m2": 13.2, "resistivity_times_mean_free_path_along_worst_axis_1e-16_ohm_m2": 25.4}, "structure": {"cell": {"a": 9.722, "c": 3.216}, "sites": [["La", "4g", 0.1775, 0.6775, 0], ["Rh", "2c", 0, 0.5, 0.5], ["Rh", "8j", 0.0693, 0.2254, 0.5], ["Zn", "2a", 0, 0, 0], ["B", "4g", 0.3792, 0.8792, 0]], "relaxed_in": "r²SCAN", "starting_structure": "a calculated one from the Alexandria database"}, "ground_state": {"method": "r²SCAN", "program": "dft", "energy_above_hull_meV_per_atom": 96, "magnetic_order": "none"}, "notes_on_the_results": {"notes": ["The plasma frequency is 3.17 eV in the ab plane and 4.34 along c, with a root mean square of 3.60. On their own k-mesh, these sums have 0.32 states per eV and atom at the Fermi level.", "The resistivity times λ is 25.4 × 10⁻¹⁶ Ω m² in the ab plane and 13.2 along c, with a harmonic mean of 19.4."]}, "run_times": {"this_property": ["r²SCAN single point with band energies, 10 runs (20 atoms, 144 k-points): from 23 s (bands at 200 k-points) to 89 s (bands at 608 k-points) on 16 vCPUs (Intel Xeon), summing to 8.4 min.", "BoltzTraP2, band interpolation and Boltzmann transport, 5 runs (20 atoms, 13 bands): from 4 s (84 irreducible k-points) to 25 s (1,215 irreducible k-points) on 4 vCPUs (AMD EPYC), summing to 48 s.", "Together these used 2.3 vCPU-hours."]}}